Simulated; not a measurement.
{"formula": "YGaF6", "space_group": "C2/m", "property": "orbital make-up of the electronic states", "method": {"name": "r²SCAN+rVV10, with Löwdin's projections of the states", "program": "our DFT code", "known_error": "In our tests on 61 crystals, our DFT code and VASP agreed within 0.05 eV on a centre and 1 point on a share nine times in ten, but another choice of orbitals often changes a share by 10 to 60% of itself, and typically moves a centre by 0.1 eV, or by 0.3 for an early metal's d and 0.7 for a metal's p."}, "notes": ["Our DFT code projects the states on free atoms' orbitals, made orthogonal by Löwdin's method, and our own script averages over energy, so counts and shares are approximate.", "A shell's centre is the mean energy of the middle 80% of its filled states, over all its element's atoms, and its marks are the means around their 10% and 90% points. Its count includes its share of the bonds, so a formally empty shell has one too.", "What a shell has below the lowest energy that is counted, as in the 2s bands of N, O and F, is left out, so its count can be short.", "Energies are from the valence-band top, and states are counted down to −12 eV, or −17 for Ga 4s. A shell may have gaps between its marks, so its centre is a mean and needn't be a level. Weight in a distant band can pull a mark far out, and the centre too.", "The shares of the highest filled and the lowest empty state are means over any states that are degenerate with them. Those within 0.3 eV can differ, since a flatter band nearby can outweigh that state.", "The d shell of Y is wide enough to take in part of the neighbours' states, so its weight in the filled states can be too high.", "The remaining notes are on the crystal's structure and ground state.", "The gap of a halide in r²SCAN+rVV10 is typically 25 to 35% too narrow, by our tests."], "caution": "Some of these results are doubtful; see the notes after them.", "structure": {"cell": {"a": 5.285, "b": 7.758, "c": 4.99, "beta": 101.28}, "sites": [["Y", "2a", 0, 0, 0], ["Ga", "2d", 0, 0.5, 0.5], ["F", "4i", 0.2274, 0, 0.6871], ["F", "8j", 0.1848, 0.3395, 0.7541]], "relaxed_in": "r²SCAN+rVV10", "starting_structure": "a calculated one from the Alexandria database"}, "values": {"filled_shells": {"Y 4d": {"electrons_per_atom": 0.9, "centre_eV": -2.3, "lower_mark_eV": -3.9, "upper_mark_eV": -1.1}, "Ga 4s": {"electrons_per_atom": 0.4, "centre_eV": -4.98, "lower_mark_eV": -5.1, "upper_mark_eV": -4.5}, "Ga 4p": {"electrons_per_atom": 0.5, "centre_eV": -3.08, "lower_mark_eV": -3.6, "upper_mark_eV": -1.9}, "F 2p": {"electrons_per_atom": 5.6, "centre_eV": -1.55, "lower_mark_eV": -3.6, "upper_mark_eV": -0.4}}, "shares_within_0.3_eV_of_the_valence_band_top_percent": {"F 2p": 99, "the rest": 1}, "shares_within_0.3_eV_of_the_conduction_band_bottom_percent": {"Ga 4s": 29, "Y 4d": 15, "F 2p": 6, "Ga 4p": 1, "the rest": 49}, "shares_of_the_highest_filled_state_percent": {"F 2p": 99, "the rest": 1}, "shares_of_the_lowest_empty_state_percent": {"Ga 4s": 29, "Y 4d": 13, "F 2p": 5, "the rest": 54}}, "ground_state": {"method": "r²SCAN+rVV10", "program": "our DFT code", "energy_above_hull_meV_per_atom": 119, "magnetic_order": "none"}, "notes_on_the_results": {"notes": ["The rest of the states lies in shells that aren't named, such as most elements' outer s, or in no orbital, as between the atoms. At the conduction-band bottom it is so large that the named shells are a poor description. Most metals' empty p shells aren't projected on, so their neighbours' counts and shares take in part of that weight.", "The remaining notes are on the crystal's structure and ground state.", "Another structure of this formula, one from Alexandria in space group Fm-3m, lies 41 meV per atom below the crystal."]}, "run_times": {"this_property": ["Our DFT code, r²SCAN+rVV10 single point with density of states (8 atoms, 180 k-points, 2,028-point k-mesh for the density of states): 22 s on 16 vCPUs (Intel Xeon)."]}}